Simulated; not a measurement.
{"formula": "BaSr4U3O14", "space_group": "Cmce", "property": "relaxed structure and formation energy", "method": {"name": "r²SCAN", "program": "dft", "known_error": "On compounds of Pa to Cm in our tests, with or without rVV10, it missed over 50 measured formation enthalpies by 0.07 to 0.08 eV per atom and 147 volumes by 2.2% on average. Its competing phases and elements may have used any of our builds. Put on one zero, their energies agreed within 0.13 meV per atom in nine of ten, but about one magnetic run in fifty ended in another state."}, "notes": ["A learned potential took the relaxation's first steps, and DFT finished it. No distortion of lower symmetry was looked for, except any that an order of spins or orbitals brings, so the crystal may be unstable against one.", "The values with spin–orbit coupling rest on a further run, with no atom moved. All the others leave it out. With Pa to Cm we haven't tested the coupling's effect on the formation energy against measurement, and it can differ much between functionals and between programs.", "The hull is built from a list of measured and predicted phases of these elements, in the same method. Most of those were relaxed by a learned potential and then loosely by DFT, which in a few left the potential's cell as it was.", "In our tests the cohesive energies of Th to Cm missed by up to 1 eV per atom.", "A label such as Sr1 counts that element's sites, in the structure's order.", "The formation energy is relative to bcc Ba, fcc Sr (ferromagnetic in r²SCAN, unlike the real metal; the moments lower that metal by about 8 meV per Sr atom), α-U and O₂ molecules.", "Our list of phases has no other structure of this formula, so none was compared.", "Uranium has no stable isotope, so this crystal is radioactive.", "Where empty 5f levels set the gap, that in r²SCAN can be far narrower than a hybrid functional's, and we haven't tested it against measurement.", "With spin–orbit coupling a gap in r²SCAN is usually too narrow, so it needn't be nearer the real one than the gap without."], "caution": "Some of these results are doubtful; see the notes after them.", "structure": {"cell": {"a": 11.394, "b": 11.399, "c": 11.001}, "sites": [["Ba", "4a", 0, 0, 0], ["Sr", "8e", 0.25, 0.0212, 0.25], ["Sr", "8f", 0, 0.2487, 0.2755], ["U", "4b", 0.5, 0, 0], ["U", "8c", 0.25, 0.25, 0], ["O", "8f", 0, 0.0651, 0.6632], ["O", "16g", 0.1267, 0.12, 0.4254], ["O", "16g", 0.1407, 0.1736, 0.1241], ["O", "16g", 0.1701, 0.1373, 0.8826]], "relaxed_in": "r²SCAN", "before_relaxation": {"source": "a calculated one from the Materials Project", "space_group": "Cmce", "cell": {"a": 11.399, "b": 11.411, "c": 11.01}, "sites": [["Ba", "4a", 0, 0, 0], ["Sr", "8e", 0.25, 0.0208, 0.25], ["Sr", "8f", 0, 0.2487, 0.2755], ["U", "4b", 0.5, 0, 0], ["U", "8c", 0.25, 0.25, 0], ["O", "8f", 0, 0.0645, 0.6642], ["O", "16g", 0.1265, 0.1197, 0.4264], ["O", "16g", 0.1411, 0.1739, 0.1243], ["O", "16g", 0.1703, 0.1378, 0.8824]]}}, "values": {"formation_energy_eV_per_atom": -3.421, "energy_above_hull_meV_per_atom": 0, "cohesive_energy_eV_per_atom": 6.39, "band_gap_eV": 2.29, "gap_is_direct": true, "least_direct_gap_eV": 2.29, "density_g_per_cm3": 6.63, "volume_Å3_per_atom": 16.24, "magnetic_order": "none", "formation_energy_with_spin_orbit_eV_per_atom": -3.455, "band_gap_with_spin_orbit_eV": 1.93, "least_direct_gap_with_spin_orbit_eV": 1.93, "dimensions_of_bonding": 3, "is_polar": false, "nearest_neighbours_Å": {"U–O": 1.94, "Sr–O": 2.46, "Ba–O": 2.81}, "neighbours": {"Ba": "8 O (4 at 2.81 and 4 at 2.89 Å) [distorted BaO₈ cube]", "Sr1": "8 O (6 at 2.49 to 2.64 and 2 at 3.16 Å)", "Sr2": "7 O (3 at 2.46, 2 at 2.61 and 2 at 2.64 Å)", "U1 and U2": "6 O at 1.94 to 2.20 Å [UO₆ octahedron, uneven bonds, angles 82 to 98°]", "O1": "1 U at 1.94 Å and 3 Sr (1 at 2.46 and 2 at 3.16 Å)", "O2": "2 U at 2.15 and 2.20 Å (136° apart) and 2 Sr at 2.64 Å", "O3 and O4": "1 U at 2.04 Å, 2 Sr at 2.46 to 2.61 Å and 1 Ba at 2.81 to 2.89 Å"}, "shortest_distances_of_other_pairs_Å": {"Sr–U": 3.76, "Ba–Sr": 3.78, "Sr–Sr": 3.86}, "lowest_mixture_of_other_formulas": [{"formula": "Sr2UO5", "space_group": "P2_1/c", "share_of_atoms": 0.727, "formation_energy_eV_per_atom": -3.401, "structure_is_from": "the Materials Project"}, {"formula": "BaUO4", "space_group": "Pbcm", "share_of_atoms": 0.273, "formation_energy_eV_per_atom": -3.444, "structure_is_from": "the Materials Project"}], "energy_above_that_mixture_meV_per_atom": -8}, "notes_on_the_results": {"notes": ["Through its 8 O, Ba shares edges with 8 Sr and 4 U. Through its 8 O, Sr1 shares edges with 2 Ba, 4 Sr and 4 U, and corners with 2 Sr and 2 U. Through its 7 O, Sr2 shares edges with 2 Ba, 4 Sr and 3 U, and corners with 3 U. Through its 6 O, U1 shares edges with 6 Sr, and corners with 2 Sr and 4 U (U–O–U 136°). Through its 6 O, U2 shares edges with 2 Ba and 4 Sr, and corners with 4 Sr and 2 U (U–O–U 136°).", "The relaxed crystal is itself among the listed phases, one from the Materials Project, and the Materials Project or the COD lists a sample in its space group.", "No moments survive from a start with parallel spins.", "The band gap is direct, at Γ.", "Its band edges weren't searched for again with spin–orbit coupling, so its gap with that may be too wide."]}, "run_times": {"relaxation_and_ground_state": ["The learned potential PET-OMat, first guess at the structure, which DFT may not use (44 atoms): 14 s on 4 vCPUs (AMD EPYC).", "r²SCAN single point, 2 runs (44 atoms): 19 s (72 k-points) and 22 s (16 k-points, spin-polarised) on 16 vCPUs (AMD EPYC).", "r²SCAN single point (44 atoms, 8 k-points): 26 s on 4 vCPUs (AMD EPYC).", "r²SCAN relaxation (44 atoms, 16 k-points, 7 steps): 84 s on 16 vCPUs (AMD EPYC).", "r²SCAN single point with band energies, 2 runs (44 atoms, 16 k-points): 11 s (bands at 4 k-points) and 27 s (bands at 40 k-points) on 16 vCPUs (AMD EPYC).", "r²SCAN+SOC single point with band energies (44 atoms, 8 k-points, bands at 9 k-points): 38 s on 16 vCPUs (AMD EPYC).", "Together these used 56 vCPU-minutes."]}}